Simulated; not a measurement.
{"formula": "Hf2Ni2InSb", "space_group": "I-42d", "property": "refractive index and optical absorption", "method": {"name": "r²SCAN by independent particles, moved to HSE06's gap, without excitons, local fields, phonons or spin–orbit coupling", "program": "dft", "known_error": "In our tests on 54 crystals with direct gaps over 1.2 eV, it missed the refractive index measured below the gap by 3% on average, while Abbe numbers were about a quarter too high, and absorption near the edge was often only half the measured."}, "notes": ["If p, d or f levels of Sb form a band edge, spin–orbit coupling mixes them, which can brighten a weak or forbidden transition, though not one that parity forbids.", "The onsets share the error of HSE06's gap. In our tests on eight compounds of Cr, Fe, Co or Ni without moments, HSE06's gap was always wider than the measured one, by 0.5 to 2.3 eV, about as much as it lay above plain r²SCAN's.", "The remaining notes are on the crystal's structure and ground state.", "In an intermetallic compound, boride, carbide or silicide of a transition metal, the gap in r²SCAN can be too wide as well as too narrow."], "caution": "Some of these results are doubtful; see the notes after them.", "values": {"refractive_index_at_long_wavelengths": 4.54, "electronic_permittivity": 20.6, "refractive_index_at_589_nm": 4.4, "refractive_index_at_589_nm_by_polarisation": {"across c": 4.32, "along c": 4.54}, "birefringence_at_long_wavelengths": 0.003, "birefringence_at_589_nm": 0.211, "abbe_number": null, "onset_of_direct_absorption_at_1_per_μm_eV": 0.74, "onset_above_band_gap_eV": 0.3, "onset_of_direct_absorption_at_10_per_μm_eV": 1.32, "direct_absorption_at_589_nm_per_μm": 45, "efficiency_of_an_ideal_solar_cell_0.5_μm_thick_by_direct_absorption_percent": 10.2}, "structure": {"cell": {"a": 6.07, "c": 12.166}, "sites": [["Hf", "8c", 0, 0, 0.2454], ["Ni", "8d", 0.2603, 0.25, 0.125], ["In", "4a", 0, 0, 0], ["Sb", "4b", 0, 0, 0.5]], "relaxed_in": "r²SCAN", "starting_structure": "a calculated one from the Open Quantum Materials Database"}, "ground_state": {"method": "r²SCAN", "program": "dft", "energy_above_hull_meV_per_atom": 0, "magnetic_order": "none"}, "notes_on_the_results": {"notes": ["Every transition is moved down by 0.04 eV, which makes the least direct gap 0.45 eV, as in HSE06. That is also its band gap.", "The transition across r²SCAN's least direct gap, at Γ, is forbidden or nearly so: its Kane energy 2|p|²/m is under 0.01 eV. The first transition at that point whose mean Kane energy is 1 eV or more lies 1.33 eV higher.", "The polarisations' onsets lie close together: their spread, from where one reaches 1 per μm to where all do, is 0.08 eV.", "Up to 7 eV, the mean ε₂, smoothed, has peaks of 20 at 1.8 eV and 24 at 3.4 eV.", "Light of 589 nm lies above the direct gap, so the index there is the real part of a complex one, which we haven't tested and which can change fast with the wavelength. The mean index doesn't rise from 656 nm to 486, where it is 4.73 and 4.17, so it has no Abbe number.", "Sunlight (AM1.5G) offers 66.8 mA/cm² above the band gap of 0.45 eV, of which a film 500 nm thick on a mirror, with no reflection at its front, absorbs 57.8. With only the radiative loss of a perfect absorber with that gap, a film's efficiency would be 10.2%.", "Spin–orbit coupling, which is left out, narrows the least direct gap by 0.07 eV, and may move the onsets by as much."]}, "run_times": {"this_property": ["HSE06 single point with band energies (12 atoms, 75 k-points, bands at 5 k-points): 95 s on 16 vCPUs (AMD EPYC).", "r²SCAN single point with independent-particle optics, 2 runs (12 atoms, 147 k-points): 47 s (1 k-point for the optics, 55 empty bands) and 15 min (85 empty bands) on 4 vCPUs (AMD EPYC).", "Together these used 90 vCPU-minutes."]}}